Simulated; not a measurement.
{"formula": "Sr2CaSe3", "space_group": "Immm", "property": "spin–orbit splittings at the band edges", "method": {"name": "r²SCAN with spin–orbit coupling", "program": "dft", "known_error": "In our tests on 11 semiconductors with no atom heavier than tellurium, r²SCAN's split-off energies were typically 5% under the measured ones (in Carrier and Wei, arXiv:cond-mat/0403409), while its gaps are usually too narrow, and its spin splittings have had only one test against measurement (Sakano et al., arXiv:1205.3005)."}, "notes": ["The bands, and so the gap, were made self-consistent with spin–orbit coupling, with no atom moved.", "The crystal has an inversion, which with time reversal keeps every level twofold, so no band's spins are split.", "Coordinates of k are in the reciprocal axes of the conventional cell.", "The remaining notes are on the crystal's structure and ground state.", "The gap in r²SCAN+rVV10 is typically 20 to 30% too narrow, by our tests."], "values": {"r²SCAN_gap_without_the_coupling_eV": 2.58, "r²SCAN_gap_with_the_coupling_eV": 2.45, "valence_top_at": "Γ", "conduction_bottom_at": "zone-boundary point k = (0, 0, 1)", "valence_split_off_energy_eV": 0.4, "valence_spin_splitting_meV": 0, "valence_spin_splitting_coefficient_α_eV_Å": 0, "conduction_spin_splitting_meV": 0, "conduction_spin_splitting_coefficient_α_eV_Å": 0}, "structure": {"cell": {"a": 4.332, "b": 6.15, "c": 13.011}, "sites": [["Sr", "4i", 0, 0, 0.3326], ["Ca", "2a", 0, 0, 0], ["Se", "2d", 0.5, 0, 0.5], ["Se", "4j", 0.5, 0, 0.1593]], "relaxed_in": "r²SCAN+rVV10", "starting_structure": "a calculated one from the Alexandria database"}, "ground_state": {"method": "r²SCAN+rVV10", "program": "dft", "energy_above_hull_meV_per_atom": 14, "magnetic_order": "none"}, "notes_on_the_results": {"notes": ["Without the coupling, the valence edge at Γ has three levels within 7.6 meV. With it, the second pair of levels there lies 5.5 meV lower than the first, and the third 402 meV lower. That fits one threefold level which the crystal field has split, with a split-off energy of 399 meV, though the levels' orbitals weren't examined.", "Without the coupling, the conduction edge isn't a threefold level that lies clear of the other bands, so it gets no split-off energy."]}, "run_times": {"this_property": ["r²SCAN single point, 2 runs (6 atoms): 5 s (48 k-points) and 9 s (240 k-points) on 4 vCPUs (AMD EPYC).", "r²SCAN single point with band energies, 3 runs (6 atoms, 48 k-points): from 6 s (bands at 8 k-points) to 12 s (bands at 78 k-points) on 4 vCPUs (AMD EPYC), summing to 26 s.", "r²SCAN+SOC single point with band energies (6 atoms, 48 k-points, with a search for the band edges over many further k-points): 11 s on 16 vCPUs (AMD EPYC).", "Together these used 5.6 vCPU-minutes."]}}